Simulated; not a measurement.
{"step": "CH2OH* → CH2* + OH*", "face": "Pt(111)", "about": "Part of a network of reactions for the thermal atomic layer deposition of Pt on itself. The slab was cut from the crystal at rev-vdW-DF2's lattice (a = 3.954 Å), and is 6.8 Å thick, with its lowest 50% of atoms held. In rev-vdW-DF2's tests of this slab with Cl, CO and an adatom, a finer k-mesh than the energies' moved an energy of adsorption by up to 0.02 eV (1.5%), a wider cell (where the site was the same) by 0.03 eV (1.7%), and more held layers by 0.04 eV (2.7%), where the percentages are of those energies' mean size.", "method": "Plane-wave PAW DFT in our DFT code. rev-vdW-DF2 made the structures and vibrations, from starts that learned potentials proposed, and r²SCAN+rVV10, optB88-vdW and RPBE are single points on those structures. optB88-vdW is close kin to rev-vdW-DF2, so their agreement shows little, and RPBE has no dispersion, so it binds large fragments too weakly. A star marks what is adsorbed. Each fragment is alone in its cell on a clean face, where a film that grows is crowded and rough. Energies are electronic, with no zero-point energy unless they say so. The slab is Pt76, with its lowest 38 atoms held, in a cell of 1.29 nm² by 22.5 Å, with a dipole correction. Its k-mesh is 2×2 shifted for structures and 3×3 shifted for energies, which are extrapolated from a Gaussian smearing of 0.2 eV. Each energy had a search for lower electronic states. rev-vdW-DF2's also tested for a magnet, and the other methods have spin only where it found one. Wavenumbers are with the slab held still, so by the reduced mass the stretch of a bond to one of its atoms is too low, by up to about half where that atom is much the lighter. Reactants and products are each at their lowest found, and apart, from runs that aren't among those timed here. Atoms count as bonded within 1.22 times the sum of their covalent radii plus 0.1 Å, and hollows of different stacking aren't told apart.", "search": "The learned potential PET-MAD began 18 scans and 40 guesses with the bonds half made, and refined the lowest, which it also tried at 24 other places. Another learned potential climbed from 32 copies of the lowest tops. DFT tried 2 of the lowest paths, and a lower one may exist. Moves between sites and conformers are taken to be faster than the step. One calculator jumped between all these structures, which is the likely cause of any warning on its trajectory's energy.", "known_errors": ["Against 15 barriers of small molecules on Ru, Rh, Ir and NiAl, derived from measurements (three are those of functionals that match molecular beams, one of them RPBE), the mean absolute error was 0.41 eV (46% of the mean size) in rev-vdW-DF2, 0.50 (55%) in r²SCAN+rVV10, 0.35 (39%) in optB88-vdW and 0.16 (18%) in RPBE. On average rev-vdW-DF2 put the 7 from the gas 0.56 eV (77%) too low, the 5 splittings on the surface 0.29 eV (31%) too low and the 3 recombinations 0.28 eV (22%) too high. In rev-vdW-DF2, 29 differences between them of over 0.2 eV (0.87 on average) were 58% off, and 86% had the right sign. So rev-vdW-DF2 missed our pass mark (0.2 eV and 25%, with differences under 50% off and 85% right in sign). RPBE met it. Trends between faces are barely tested. No measured case had a halogen, a precursor or a large ligand, or was on Mo or a silicide.", "A random 162 steps were searched again on PET-MAD alone, about three times as hard and from another seed. In rev-vdW-DF2 its top was over 0.1 eV lower (about 14% of a typical barrier) in 24, and that much higher in 11. Only 10 of the lower ones were converged saddles that lead to the products, and those were at most 0.5 eV lower.", "As a test of the program alone, VASP made r²SCAN+rVV10 single points on the same structures for 1099 steps of smaller fragments without spin. Its barriers differed from our DFT code's by a mean 0.004 eV (0.6% of their mean size), and by at most 0.03."], "outcome": "The top is a saddle that was converged on DFT's forces, with a negative curvature along its mode. DFT relaxations from its two sides gave the structures before and after it. Those could stop at 0.05 eV/Å, so either may be a shelf and no true minimum.", "top_above_the_reactants_eV": {"rev-vdW-DF2": 1.4, "r²SCAN+rVV10": 1.35, "optB88-vdW": 1.39, "RPBE": 1.51, "range": "0.16 eV, 11% of their mean size (0.05 eV without RPBE)"}, "reaction_energy_eV": {"rev-vdW-DF2": 0.59, "r²SCAN+rVV10": 0.42, "optB88-vdW": 0.64, "RPBE": 0.83, "range": "0.41 eV, 66% of their mean size (0.22 eV without RPBE)", "signs": "agree"}, "rates": {"about": "By transition-state theory, at kT/h over the highest in free energy of the top and the two sides, with no tunnelling, diffusion or count of equivalent paths. Where two fragments meet, a constant is per site, and is to be multiplied by both coverages. The adsorbate's atoms vibrate harmonically on a rigid slab, with imaginary modes and those under 50 cm⁻¹ raised to that, which understates the entropy of what is loosely bound.", "°C": [200, 300, 400], "forward": {"rev-vdW-DF2_zero_point_change_to_the_top_eV": -0.14, "rev-vdW-DF2_prefactor_over_the_top_at_300_°C_per_s": "1.2e+13", "log10_rate_constant_per_s": {"rev-vdW-DF2": [-0.5, 2.0, 3.7], "r²SCAN+rVV10": [0.1, 2.4, 4.1], "optB88-vdW": [-0.4, 2.0, 3.8], "RPBE": [-1.6, 1.0, 2.9], "range": [1.7, 1.4, 1.2], "range_without_RPBE": [0.6, 0.4, 0.4]}}, "backward": {"rev-vdW-DF2_zero_point_change_to_the_top_eV": -0.06, "rev-vdW-DF2_prefactor_over_the_top_at_300_°C_per_s": "1.2e+14", "log10_rate_constant_per_s": {"rev-vdW-DF2": [5.9, 7.5, 8.5], "r²SCAN+rVV10": [4.7, 6.4, 7.7], "optB88-vdW": [6.6, 8.0, 8.9], "RPBE": [7.4, 8.6, 9.5], "range": [2.7, 2.2, 1.8], "range_without_RPBE": [1.9, 1.6, 1.2]}}}, "in_rev-vdW-DF2": {"apart": {"CH2OH*": "C to 1 Pt", "CH2*": "C to 2 Pt", "OH*": "O to 2 Pt"}, "along_the_path": {"before": {"eV_against_the_top_on_the_structures_mesh": -1.4, "parting_C1–O4_Å": 1.38, "bonded": "C to 1 Pt"}, "top": {"eV_against_the_top_on_the_structures_mesh": 0.0, "parting_C1–O4_Å": 2.89, "bonded": "C to 1 Pt; O to 1 Pt"}, "after": {"eV_against_the_top_on_the_structures_mesh": -0.76, "parting_C1–O4_Å": 3.71, "bonded": "C to 2 Pt; O to 1 Pt"}}, "at_the_top": {"bonds_to_the_slab_Å": {"C1–Pt(s)": [1.87], "O4–Pt(s)": [2.0]}, "own_bonds_Å": {"C1–H2": 1.1, "C1–H3": 1.1, "O4–H5": 0.98}, "bader_charge_e": -0.23, "bader_charges_e": {"C1": -0.06, "H2": 0.12, "H3": 0.09, "O4": -0.91, "H5": 0.53}, "work_function_eV": {"clean": 5.95, "with_it": 5.54}, "d_band_centre_of_the_bonded_atoms_when_clean_eV": -2.18, "largest_move_of_a_slab_atom_Å": 0.16, "wavenumbers_cm-1": "127i 82 100 128 159 213 486 706 777 895 910 1342 2980 3099 3611", "structure_Å": "C1 0.00 0.00 2.01; H2 -0.93 0.22 2.54; H3 0.90 -0.13 2.62; O4 -2.25 -1.81 2.11; H5 -2.40 -2.72 2.42; Pt(s) 0.02 -0.21 0.15; Pt(s) -2.24 -1.88 0.11"}}, "run_times": ["a search for a fragment's poses with the learned potential PET-MAD (81 atoms): 169 s on 16 vCPUs (AMD EPYC).", "a search for a step's saddles with the learned potential PET-MAD (81 atoms): 820 s on 16 vCPUs (AMD EPYC).", "rev-vdW-DF2 search for a saddle and its ends in our DFT code, with the learned potential PET-MAD choosing the steps (81 atoms): 761 s on 16 vCPUs (AMD EPYC).", "rev-vdW-DF2 relaxation of a slab in our DFT code (76 atoms): 85 s on 16 vCPUs (Intel Xeon).", "rev-vdW-DF2 single point on a slab in our DFT code, with a search for lower electronic states, 3 runs (76 to 81 atoms): 46 to 945 s each on 16 vCPUs (AMD EPYC, Intel Xeon).", "r²SCAN+rVV10 single point on a slab in our DFT code, with a search for lower electronic states, 2 runs (76 to 81 atoms): 208 to 248 s each on 16 vCPUs (AMD EPYC).", "optB88-vdW single point on a slab in our DFT code, with a search for lower electronic states, 2 runs (76 to 81 atoms): 71 to 102 s each on 16 vCPUs (AMD EPYC, Intel Xeon).", "RPBE single point on a slab in our DFT code, with a search for lower electronic states, 2 runs (76 to 81 atoms): 78 to 140 s each on 16 vCPUs (AMD EPYC, Intel Xeon).", "searches for saddles and their ends with a learned potential, and not DFT (81 atoms): 8 s on one shared H100.", "rev-vdW-DF2 force constants of an adsorbate by finite differences in our DFT code (81 atoms): 710 s on 16 vCPUs (AMD EPYC)."]}